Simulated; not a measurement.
{"material": "amorphous SiO₂/largely crystalline HfO₂ with an oxide layer of 75% Na and 25% Ta", "family": "dipole layers between amorphous silica and largely crystalline hafnia", "design": {"dopant": "Na", "codopant": "Ta", "share": 25}, "added_cations_1e14_per_cm2": {"Na": 5.44, "Ta": 1.81}, "method": "Learned potentials made this structure. NEP89 quenched the two films, and PET-MAD relaxed them, and then, with every mass set to 25 u, melted the middle of the stack at 5000 K, held it at 3200 K for 4.5 ps, cooled it to 1400 K in 9 ps and then to 100 K, and relaxed it. r²SCAN at 500 eV (PAW, Γ point, dipole correction) then relaxed it for up to 12 steps, towards 0.12 eV/Å. Atoms tagged 0 stayed where the potentials put them, and those tagged 2 moved as one body. The undoped stacks' and crystalline oxides' values were calculated beforehand in the DFT code, with the same PAW files. A threshold shift is the vacuum step of a blank, which is the same stack with a layer of HfO₂, less this stack's.", "check_against_measurements": "This method missed its check: for six elements, differences between mean shifts were 0.32 V off, where 0.25 was allowed and predicting no change gives 0.44. That supports a large change's direction, and not its size. The other quantities are unchecked. No measured shift was compared for Na.", "limits": "There is no silicon channel, gate metal or fixed charge, and the layer was put at the interface by hand. The potentials have no explicit long-range electrostatics. PET-MAD's energies favour large dipoles more than r²SCAN's do, so it probably exaggerates differences between layers. The slab's free faces can set its gap. The melt's height is fixed by an assumed volume for each oxide, which the added thickness mostly repeats.", "note": "This is one small glass. Its step scatters from glass to glass by 0.6 to 1.2 V, depending on the layer, so only the mean of many is a prediction. A state's shares are as the DFT code divides it among the atoms, and another division would give other shares.", "zero_of_the_shifts": "The blank only adds HfO₂ to HfO₂, which should shift nothing, yet its vacuum step lies 0.26 ± 0.05 V from that of the stack with no layer, for an unknown cause. So the zero of these shifts is unsure by about that much, and those from the blank were mostly more negative than the measured ones.", "threshold_shift_of_all_cells_V": {"mean": -1.334, "standard_error": 0.088, "cells": 127, "mean_from_the_stack_with_no_layer": -1.066}, "r2SCAN": {"vacuum_step_hafnia_less_silica_eV": 0.076, "slab_gap_eV": 3.398, "highest_filled_state_shares": {"O": 0.95, "Si": 0.0, "Hf": 0.04, "Ta": 0.0, "Na": 0.0}, "lowest_empty_state_shares": {"O": 0.5, "Si": 0.25, "Hf": 0.0, "Ta": 0.22, "Na": 0.02}, "threshold_shift_V": -2.461, "largest_force_left_eV_per_angstrom": 0.223, "dopants": {"Na": {"effective_coordination_number": 3.94, "oxygen_bond_angstrom": 2.385, "share_of_its_oxygens_on_Si": 0.6, "share_of_its_oxygens_on_Hf": 0.55}, "Ta": {"effective_coordination_number": 5.36, "oxygen_bond_angstrom": 1.955, "share_of_its_oxygens_on_Si": 0.45, "share_of_its_oxygens_on_Hf": 0.64}}, "Si_O_Si_bridges": 42, "oxygens_on_one_Si": 11, "O_O_bonds": 0}, "structure_from_the_learned_potentials": {"cell_angstrom": [10.5, 10.5, 29.0], "elements": "O Si Si Si O O O Si O O O Si Si O Si O Si Si Si O Si O O Si O O O Si Si O O O O O Si O O Si O O Si O O O O Si O O Si O O O O Si O Si O O O Si Si O O Si O O O O O O O O Hf O O Hf O O O O Hf O O Hf Hf O Hf O O O Hf O Hf O O O O O Hf O Hf O O O Hf O O Hf O O Hf Hf O O Hf O O O O Hf Hf O O O O Hf O Hf O O Hf O O O Hf O O O Hf O Hf O O Hf Ta Na O Na O Na Na Na O O O O Ta O Na O", "tags": "1110001111100100011011100101100111000101100000110010101100000111001000012121221112122112221111122121211122121111212222112211112222121122222211211111111111111111", "positions_angstrom": [[4.084, 3.148, 12.657], [4.569, 4.325, 11.621], [6.338, 7.455, 9.328], [1.159, 3.825, 6.164], [6.919, 7.622, 6.18], [6.469, 1.469, 6.401], [8.71, 7.434, 14.841], [7.342, 8.136, 14.339], [10.188, 0.529, 12.652], [7.809, 1.096, 11.365], [3.872, 9.908, 11.6], [8.874, 3.632, 6.489], [10.361, 4.846, 8.665], [2.284, 2.281, 14.628], [3.841, 4.795, 5.968], [1.033, 4.197, 7.751], [7.846, 0.888, 7.078], [6.951, 1.001, 9.995], [3.972, 9.107, 10.199], [4.77, 3.497, 5.569], [7.09, 6.014, 11.958], [9.975, 1.124, 10.12], [1.945, 9.91, 13.452], [8.081, 8.376, 7.063], [1.217, 0.791, 8.4], [8.64, 5.62, 11.928], [1.856, 8.238, 7.581], [3.468, 9.389, 13.118], [0.479, 10.481, 9.549], [8.982, 2.022, 6.783], [10.392, 9.069, 9.033], [6.116, 4.655, 12.121], [3.041, 7.755, 10.408], [3.725, 5.65, 11.927], [2.26, 1.358, 7.298], [3.602, 4.779, 7.567], [3.718, 9.927, 8.791], [9.405, 1.499, 11.579], [2.317, 4.683, 5.375], [9.49, 2.974, 12.143], [2.56, 2.713, 13.107], [7.567, 8.204, 8.623], [1.594, 2.268, 6.149], [10.159, 4.002, 5.538], [4.715, 6.122, 5.646], [6.066, 3.047, 6.452], [7.532, 9.729, 14.113], [5.513, 8.629, 10.062], [0.318, 7.854, 8.057], [0.245, 6.421, 8.83], [1.323, 9.997, 10.845], [8.157, 9.908, 6.522], [2.091, 1.607, 12.028], [4.162, 3.597, 8.509], [10.415, 4.325, 10.177], [2.689, 6.88, 11.752], [7.372, 3.883, 5.927], [3.384, 2.216, 8.11], [7.768, 0.681, 8.664], [3.17, 9.232, 7.415], [5.41, 7.195, 6.656], [4.252, 3.948, 10.086], [6.764, 6.423, 10.446], [1.262, 0.251, 12.276], [5.585, 6.609, 8.171], [2.811, 0.039, 6.521], [5.474, 1.261, 10.228], [9.612, 7.793, 6.936], [8.996, 4.578, 7.812], [4.389, 8.449, 6.724], [5.712, 3.369, 8.024], [1.156, 6.358, 11.817], [4.176, 10.492, 23.196], [2.748, 6.621, 17.712], [5.649, 10.493, 21.811], [0.507, 0.005, 19.305], [2.884, 8.75, 23.568], [8.169, 6.991, 21.617], [9.391, 1.202, 18.692], [6.13, 8.154, 15.431], [2.819, 3.288, 19.558], [8.172, 3.492, 21.618], [10.244, 6.767, 18.908], [4.176, 3.492, 23.199], [6.76, 5.245, 22.103], [7.384, 4.685, 15.117], [0.795, 3.885, 15.044], [5.644, 6.994, 21.809], [0.077, 1.742, 23.619], [0.077, 8.744, 23.621], [6.093, 3.46, 16.052], [2.357, 5.066, 15.395], [8.706, 5.819, 16.008], [6.906, 1.683, 19.989], [1.704, 5.062, 20.028], [2.923, 10.493, 21.61], [5.324, 8.741, 23.624], [1.621, 8.854, 19.895], [9.428, 3.492, 23.199], [7.144, 5.412, 19.976], [1.51, 5.247, 22.097], [3.701, 1.659, 18.783], [4.139, 3.064, 16.375], [5.07, 5.434, 16.253], [1.514, 1.744, 22.096], [0.392, 6.996, 21.806], [6.757, 7.171, 13.049], [6.764, 1.742, 22.104], [6.88, 8.706, 19.856], [9.363, 9.204, 19.287], [6.009, 10.315, 15.607], [1.601, 6.888, 19.294], [5.648, 3.494, 21.812], [9.508, 3.899, 19.032], [1.513, 8.745, 22.094], [0.397, 10.494, 21.805], [0.075, 5.244, 23.622], [5.322, 5.244, 23.625], [10.227, 2.309, 15.808], [7.693, 3.564, 19.486], [9.426, 6.993, 23.199], [8.174, 10.486, 21.618], [6.365, 1.781, 14.965], [1.289, 1.796, 19.991], [7.085, 10.326, 17.31], [7.758, 10.483, 19.15], [2.921, 3.495, 21.615], [9.431, 10.49, 23.198], [8.135, 5.245, 23.572], [8.137, 1.745, 23.573], [3.063, 1.411, 16.945], [2.881, 5.249, 23.568], [7.851, 6.654, 17.589], [7.121, 3.246, 17.623], [6.762, 8.743, 22.102], [2.917, 7.002, 21.613], [0.396, 3.495, 21.806], [2.885, 1.746, 23.567], [4.173, 6.995, 23.197], [5.325, 1.742, 23.625], [8.385, 7.196, 19.429], [4.122, 4.488, 18.736], [8.135, 8.742, 23.575], [10.422, 2.743, 17.75], [10.397, 4.863, 12.071], [5.692, 7.326, 17.501], [9.985, 4.963, 13.968], [4.693, 6.616, 14.376], [10.261, 4.729, 16.602], [9.491, 0.212, 15.091], [7.801, 3.28, 13.514], [5.519, 1.007, 12.603], [4.594, 9.98, 14.023], [1.259, 0.588, 17.559], [3.218, 7.776, 13.036], [1.502, 3.934, 12.883], [3.436, 4.95, 16.972], [4.295, 10.46, 16.644], [4.301, 10.279, 19.803], [1.887, 3.363, 17.629]]}, "structure_after_r2SCAN": {"cell_angstrom": [10.5, 10.5, 29.0], "elements": "O Si Si Si O O O Si O O O Si Si O Si O Si Si Si O Si O O Si O O O Si Si O O O O O Si O O Si O O Si O O O O Si O O Si O O O O Si O Si O O O Si Si O O Si O O O O O O O O Hf O O Hf O O O O Hf O O Hf Hf O Hf O O O Hf O Hf O O O O O Hf O Hf O O O Hf O O Hf O O Hf Hf O O Hf O O O O Hf Hf O O O O Hf O Hf O O Hf O O O Hf O O O Hf O Hf O O Hf Ta Na O Na O Na Na Na O O O O Ta O Na O", "tags": "1110001111100100011011100101100111000101100000110010101100000111001000012121221112122112221111122121211122121111212222112211112222121122222211211111111111111111", "positions_angstrom": [[4.078, 3.135, 12.64], [4.564, 4.317, 11.611], [6.352, 7.436, 9.336], [1.159, 3.825, 6.164], [6.919, 7.622, 6.18], [6.469, 1.469, 6.401], [8.701, 7.319, 14.864], [7.348, 8.035, 14.343], [10.205, 0.517, 12.652], [7.83, 1.018, 11.366], [3.857, 9.898, 11.57], [8.874, 3.632, 6.489], [10.361, 4.846, 8.665], [2.29, 2.199, 14.57], [3.841, 4.795, 5.968], [1.033, 4.197, 7.751], [7.846, 0.888, 7.078], [6.956, 0.981, 10.009], [3.961, 9.081, 10.189], [4.77, 3.497, 5.569], [7.096, 5.961, 11.952], [9.994, 1.134, 10.126], [1.968, 9.913, 13.44], [8.081, 8.376, 7.063], [1.217, 0.791, 8.4], [8.66, 5.613, 11.938], [1.856, 8.238, 7.581], [3.488, 9.371, 13.088], [0.479, 10.48, 9.551], [8.982, 2.022, 6.783], [10.392, 9.069, 9.033], [6.1, 4.638, 12.074], [3.021, 7.734, 10.387], [3.707, 5.635, 11.906], [2.26, 1.358, 7.298], [3.602, 4.779, 7.567], [3.718, 9.927, 8.791], [9.403, 1.484, 11.584], [2.317, 4.683, 5.375], [9.451, 2.954, 12.169], [2.557, 2.68, 13.063], [7.567, 8.204, 8.623], [1.594, 2.268, 6.149], [10.159, 4.002, 5.538], [4.715, 6.122, 5.646], [6.066, 3.047, 6.452], [7.592, 9.625, 14.162], [5.5, 8.594, 10.057], [0.318, 7.854, 8.057], [0.245, 6.421, 8.83], [1.31, 9.964, 10.84], [8.157, 9.908, 6.522], [2.105, 1.585, 11.966], [4.162, 3.597, 8.509], [10.405, 4.308, 10.172], [2.668, 6.861, 11.736], [7.372, 3.883, 5.927], [3.384, 2.216, 8.11], [7.768, 0.681, 8.664], [3.17, 9.232, 7.415], [5.41, 7.195, 6.656], [4.228, 3.941, 10.077], [6.811, 6.41, 10.437], [1.277, 0.24, 12.256], [5.585, 6.609, 8.171], [2.811, 0.039, 6.521], [5.485, 1.276, 10.234], [9.612, 7.793, 6.936], [8.996, 4.578, 7.812], [4.389, 8.449, 6.724], [5.712, 3.369, 8.024], [1.14, 6.334, 11.817], [4.118, 10.233, 23.169], [2.728, 6.449, 17.743], [5.59, 10.234, 21.784], [0.458, -0.241, 19.264], [2.825, 8.491, 23.541], [8.11, 6.733, 21.59], [9.336, 0.911, 18.606], [6.099, 8.041, 15.39], [2.701, 3.072, 19.532], [8.113, 3.234, 21.591], [10.191, 6.537, 18.821], [4.118, 3.234, 23.172], [6.702, 4.987, 22.075], [7.424, 4.504, 15.098], [0.838, 3.792, 15.066], [5.585, 6.735, 21.782], [0.019, 1.484, 23.592], [0.018, 8.485, 23.594], [6.074, 3.334, 16.026], [2.373, 4.976, 15.412], [8.707, 5.666, 15.988], [6.87, 1.43, 19.962], [1.618, 4.821, 19.998], [2.864, 10.235, 21.583], [5.266, 8.483, 23.597], [1.559, 8.619, 19.861], [9.37, 3.234, 23.172], [7.144, 5.148, 19.936], [1.451, 4.988, 22.07], [3.639, 1.466, 18.744], [4.126, 2.924, 16.362], [5.076, 5.32, 16.289], [1.455, 1.486, 22.068], [0.334, 6.737, 21.779], [6.76, 7.12, 13.033], [6.705, 1.484, 22.077], [6.829, 8.434, 19.828], [9.327, 8.95, 19.305], [5.998, 10.183, 15.62], [1.529, 6.658, 19.29], [5.59, 3.235, 21.785], [9.501, 3.572, 18.991], [1.454, 8.486, 22.067], [0.339, 10.236, 21.778], [0.016, 4.986, 23.594], [5.263, 4.985, 23.598], [10.189, 2.122, 15.666], [7.684, 3.299, 19.461], [9.368, 6.735, 23.171], [8.116, 10.228, 21.591], [6.382, 1.63, 14.994], [1.229, 1.538, 19.958], [6.959, 10.068, 17.362], [7.717, 10.222, 19.168], [2.862, 3.236, 21.588], [9.372, 10.232, 23.171], [8.076, 4.987, 23.545], [8.079, 1.486, 23.546], [3.033, 1.256, 16.912], [2.822, 4.99, 23.541], [7.792, 6.441, 17.557], [7.08, 3.03, 17.586], [6.703, 8.485, 22.075], [2.858, 6.744, 21.585], [0.337, 3.237, 21.779], [2.826, 1.487, 23.54], [4.115, 6.736, 23.17], [5.266, 1.484, 23.597], [8.333, 6.935, 19.412], [4.048, 4.261, 18.749], [8.076, 8.484, 23.548], [10.367, 2.447, 17.646], [10.382, 4.829, 12.099], [5.718, 7.329, 17.504], [10.037, 4.931, 14.004], [4.615, 6.544, 14.406], [10.206, 4.499, 16.592], [9.749, -0.189, 15.027], [8.388, 2.634, 14.218], [5.575, 1.113, 12.677], [4.646, 9.939, 13.96], [1.201, 0.412, 17.495], [3.198, 7.763, 13.013], [1.496, 3.887, 12.854], [3.458, 4.804, 17.0], [4.229, 10.292, 16.557], [4.27, 10.11, 19.782], [1.822, 3.14, 17.558]]}, "run_times": ["melt and quench of 2 cells with the learned potential PET-MAD, 64 runs (160 atoms): 1,994 to 6,026 s each on 4 vCPUs (AMD EPYC, Intel Xeon).", "r²SCAN relaxation, 127 runs (160 atoms): 106 to 1,113 s each on 16 vCPUs (AMD EPYC, Intel Xeon).", "HSE06 single point, 4 runs (160 atoms): 590 to 739 s each on 16 vCPUs (AMD EPYC, Intel Xeon)."]}